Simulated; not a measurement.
{"material": "amorphous SiO₂/largely crystalline HfO₂ with an oxide layer of 50% La and 50% Mo", "family": "dipole layers between amorphous silica and largely crystalline hafnia", "design": {"dopant": "La", "codopant": "Mo", "share": 50}, "added_cations_1e14_per_cm2": {"La": 3.63, "Mo": 3.63}, "method": "Learned potentials made this structure. NEP89 quenched the two films, and PET-MAD relaxed them, and then, with every mass set to 25 u, melted the middle of the stack at 5000 K, held it at 3200 K for 4.5 ps, cooled it to 1400 K in 9 ps and then to 100 K, and relaxed it. r²SCAN at 500 eV (PAW, Γ point, dipole correction) then relaxed it for up to 12 steps, towards 0.12 eV/Å. Atoms tagged 0 stayed where the potentials put them, and those tagged 2 moved as one body. The undoped stacks' and crystalline oxides' values were calculated beforehand in the DFT code, with the same PAW files. A threshold shift is the vacuum step of a blank, which is the same stack with a layer of HfO₂, less this stack's.", "check_against_measurements": "This method missed its check: for six elements, differences between mean shifts were 0.32 V off, where 0.25 was allowed and predicting no change gives 0.44. That supports a large change's direction, and not its size. The other quantities are unchecked. No measured shift was compared for Mo.", "limits": "There is no silicon channel, gate metal or fixed charge, and the layer was put at the interface by hand. The potentials have no explicit long-range electrostatics. PET-MAD's energies favour large dipoles more than r²SCAN's do, so it probably exaggerates differences between layers. The slab's free faces can set its gap. The melt's height is fixed by an assumed volume for each oxide, which the added thickness mostly repeats.", "note": "This is one small glass. Its step scatters from glass to glass by 0.6 to 1.2 V, depending on the layer, so only the mean of many is a prediction. A state's shares are as the DFT code divides it among the atoms, and another division would give other shares.", "zero_of_the_shifts": "The blank only adds HfO₂ to HfO₂, which should shift nothing, yet its vacuum step lies 0.26 ± 0.05 V from that of the stack with no layer, for an unknown cause. So the zero of these shifts is unsure by about that much, and those from the blank were mostly more negative than the measured ones.", "threshold_shift_of_all_cells_V": {"mean": -0.446, "standard_error": 0.066, "cells": 127, "mean_from_the_stack_with_no_layer": -0.179}, "r2SCAN": {"vacuum_step_hafnia_less_silica_eV": 0.67, "slab_gap_eV": 2.01, "highest_filled_state_shares": {"O": 0.94, "Si": 0.0, "Hf": 0.06, "La": 0.0, "Mo": 0.0}, "lowest_empty_state_shares": {"O": 0.36, "Si": 0.0, "Hf": 0.04, "La": 0.0, "Mo": 0.59}, "threshold_shift_V": -1.76, "largest_force_left_eV_per_angstrom": 0.092, "dopants": {"La": {"effective_coordination_number": 5.18, "oxygen_bond_angstrom": 2.398, "share_of_its_oxygens_on_Si": 0.05, "share_of_its_oxygens_on_Hf": 0.7}, "Mo": {"effective_coordination_number": 4.07, "oxygen_bond_angstrom": 1.79, "share_of_its_oxygens_on_Si": 0.0, "share_of_its_oxygens_on_Hf": 0.61}}, "Si_O_Si_bridges": 48, "oxygens_on_one_Si": 0, "O_O_bonds": 0}, "structure_from_the_learned_potentials": {"cell_angstrom": [10.5, 10.5, 30.0], "elements": "O O O Si O O Si Si O O O O O O Si O O Si Si O O O Si O O Si Si Si Si O O O Si Si O O O O O O O O O Si O Si O O O O O O Si Si Si O Si O Si O Si O O Si O Si Si O O O O O O O Hf Hf O O O Hf O O O Hf O Hf Hf O O O O Hf O Hf O O Hf O Hf O Hf O O Hf O Hf O O O O O O Hf O O O O Hf Hf Hf O O O O O Hf O Hf O O O Hf Hf Hf O O Hf O Hf O O O O O O La O Mo O O O O O La O O O Mo O Mo O Mo O La O O O O La O", "tags": "01010100010011000111100111110000001010000111001100110011100000001111001121211112211112222111111121111222212212222111221122211112121121122122112111111111111111111111111111", "positions_angstrom": [[1.491, 1.993, 8.639], [2.261, 4.164, 10.008], [9.067, 2.102, 5.133], [4.639, 9.315, 11.586], [9.126, 8.83, 7.291], [2.652, 5.736, 12.088], [10.117, 4.784, 8.015], [3.852, 3.66, 6.302], [1.049, 8.034, 7.357], [4.722, 8.836, 10.03], [8.272, 7.332, 5.29], [5.706, 0.946, 7.86], [7.365, 2.158, 9.583], [0.378, 10.092, 8.917], [5.2, 6.271, 6.916], [8.322, 10.027, 5.095], [3.523, 3.583, 7.862], [0.722, 0.972, 9.65], [2.131, 4.264, 11.601], [0.55, 4.255, 12.012], [8.845, 8.867, 11.514], [2.605, 4.09, 5.39], [10.39, 8.672, 8.293], [1.655, 0.786, 10.989], [9.263, 6.205, 11.538], [8.452, 2.088, 10.776], [7.589, 9.868, 11.25], [9.711, 4.69, 11.186], [1.323, 4.971, 5.764], [8.034, 4.657, 5.487], [4.728, 7.453, 5.911], [4.507, 6.543, 8.364], [7.152, 0.854, 8.611], [3.943, 8.838, 6.206], [2.606, 7.388, 9.952], [4.949, 4.838, 6.212], [10.012, 4.647, 9.602], [9.481, 3.463, 7.311], [6.614, 1.457, 5.414], [8.233, 0.871, 7.392], [0.058, 4.29, 5.025], [7.373, 10.094, 9.636], [3.723, 1.611, 15.464], [3.852, 7.89, 9.023], [1.112, 4.947, 7.392], [1.286, 8.006, 5.745], [9.872, 1.674, 10.165], [3.738, 2.026, 9.985], [4.82, 10.1, 5.78], [6.773, 6.34, 7.178], [8.602, 3.522, 11.555], [10.083, 7.702, 9.545], [9.26, 3.594, 5.694], [5.319, 1.043, 6.27], [2.754, 2.939, 9.063], [3.582, 8.237, 12.256], [3.089, 1.481, 11.371], [9.29, 6.03, 7.375], [9.034, 8.709, 5.666], [0.013, 8.662, 5.017], [8.076, 6.075, 6.294], [2.578, 8.879, 5.356], [1.52, 6.485, 5.267], [8.101, 0.973, 5.769], [6.229, 9.371, 11.981], [2.421, 7.296, 11.571], [9.889, 7.667, 11.148], [0.176, 2.063, 14.384], [3.565, 8.89, 7.786], [4.25, 2.17, 5.874], [4.056, 0.316, 11.929], [7.99, 0.893, 11.831], [6.851, 5.343, 24.277], [2.614, 9.1, 15.293], [4.138, 5.58, 24.377], [2.997, 8.546, 20.458], [5.39, 9.468, 14.907], [8.292, 2.784, 18.482], [8.817, 0.402, 19.529], [4.255, 1.677, 24.416], [8.162, 0.228, 24.419], [7.758, 5.244, 18.97], [0.45, 1.919, 19.587], [9.251, 5.936, 20.67], [4.244, 10.09, 17.397], [6.92, 7.27, 23.59], [1.356, 3.536, 22.808], [5.217, 7.293, 24.81], [10.436, 3.46, 24.396], [4.838, 8.43, 19.788], [8.169, 7.605, 20.13], [9.026, 2.2, 20.483], [5.021, 3.584, 20.802], [0.82, 7.386, 17.688], [8.342, 1.283, 22.098], [8.46, 6.447, 16.635], [9.513, 9.05, 24.212], [2.174, 3.936, 21.002], [5.366, 10.429, 19.38], [0.871, 7.784, 11.878], [9.546, 9.06, 20.364], [7.979, 8.028, 24.983], [8.266, 6.153, 22.446], [9.129, 5.08, 23.971], [5.646, 1.927, 22.983], [7.787, 0.86, 17.718], [2.669, 2.086, 23.335], [4.849, 5.367, 22.562], [2.78, 6.792, 21.442], [2.284, 4.992, 23.814], [2.933, 10.469, 24.576], [8.438, 8.984, 22.502], [6.34, 3.848, 22.829], [8.207, 7.93, 14.103], [3.208, 9.495, 22.282], [1.382, 0.075, 17.606], [10.212, 6.74, 24.456], [4.128, 8.907, 24.046], [1.17, 3.905, 19.113], [3.786, 5.492, 17.163], [4.586, 3.627, 24.891], [5.446, 10.488, 24.537], [7.974, 3.267, 23.875], [7.514, 3.607, 21.088], [0.104, 7.361, 21.08], [3.803, 5.159, 20.659], [10.139, 5.82, 14.299], [9.34, 1.772, 23.753], [8.641, 3.905, 15.727], [0.161, 0.322, 24.364], [4.702, 7.255, 16.657], [9.045, 4.475, 17.546], [6.782, 0.087, 22.911], [6.283, 3.713, 19.255], [0.011, 8.238, 15.806], [2.832, 7.32, 24.272], [1.642, 0.19, 22.843], [0.407, 3.591, 17.255], [1.248, 6.798, 23.065], [5.753, 8.741, 22.643], [0.273, 1.858, 22.184], [0.006, 5.118, 22.406], [0.79, 8.766, 23.179], [2.638, 2.339, 18.583], [3.376, 0.189, 19.89], [8.202, 2.191, 14.497], [1.932, 6.084, 16.47], [1.836, 0.834, 19.091], [5.125, 5.602, 19.139], [1.102, 10.094, 20.642], [10.46, 5.793, 18.594], [10.027, 8.65, 18.524], [2.723, 5.14, 18.84], [0.67, 0.129, 15.364], [3.532, 4.188, 15.634], [2.795, 2.885, 12.249], [9.0, 0.613, 16.148], [5.005, 2.754, 15.692], [5.748, 3.174, 14.174], [4.214, 8.993, 16.038], [6.051, 1.735, 18.762], [9.261, 7.094, 15.135], [2.32, 8.042, 18.663], [1.189, 4.065, 15.095], [9.96, 4.031, 20.192], [6.324, 0.136, 20.973], [5.373, 3.959, 17.248], [6.805, 9.674, 18.093], [6.655, 7.334, 18.45], [6.512, 1.724, 16.188]]}, "structure_after_r2SCAN": {"cell_angstrom": [10.5, 10.5, 30.0], "elements": "O O O Si O O Si Si O O O O O O Si O O Si Si O O O Si O O Si Si Si Si O O O Si Si O O O O O O O O O Si O Si O O O O O O Si Si Si O Si O Si O Si O O Si O Si Si O O O O O O O Hf Hf O O O Hf O O O Hf O Hf Hf O O O O Hf O Hf O O Hf O Hf O Hf O O Hf O Hf O O O O O O Hf O O O O Hf Hf Hf O O O O O Hf O Hf O O O Hf Hf Hf O O Hf O Hf O O O O O O La O Mo O O O O O La O O O Mo O Mo O Mo O La O O O O La O", "tags": "01010100010011000111100111110000001010000111001100110011100000001111001121211112211112222111111121111222212212222111221122211112121121122122112111111111111111111111111111", "positions_angstrom": [[1.491, 1.993, 8.639], [2.254, 4.159, 10.014], [9.067, 2.102, 5.133], [4.618, 9.287, 11.6], [9.126, 8.83, 7.291], [2.626, 5.727, 12.054], [10.117, 4.784, 8.015], [3.852, 3.66, 6.302], [1.049, 8.034, 7.357], [4.717, 8.813, 10.035], [8.272, 7.332, 5.29], [5.706, 0.946, 7.86], [7.376, 2.151, 9.565], [0.38, 10.094, 8.889], [5.2, 6.271, 6.916], [8.322, 10.027, 5.095], [3.523, 3.583, 7.862], [0.727, 0.962, 9.647], [2.107, 4.244, 11.615], [0.518, 4.22, 12.001], [8.83, 8.86, 11.542], [2.605, 4.09, 5.39], [10.39, 8.672, 8.293], [1.692, 0.73, 10.94], [9.226, 6.201, 11.497], [8.45, 2.077, 10.778], [7.564, 9.841, 11.22], [9.679, 4.68, 11.19], [1.323, 4.971, 5.764], [8.034, 4.657, 5.487], [4.728, 7.453, 5.911], [4.507, 6.543, 8.364], [7.152, 0.854, 8.611], [3.943, 8.838, 6.206], [2.581, 7.385, 9.928], [4.949, 4.838, 6.212], [10.016, 4.653, 9.598], [9.481, 3.463, 7.311], [6.614, 1.457, 5.414], [8.233, 0.871, 7.392], [0.058, 4.29, 5.025], [7.364, 10.064, 9.605], [3.047, 0.989, 15.215], [3.839, 7.885, 9.029], [1.112, 4.947, 7.392], [1.286, 8.006, 5.745], [9.873, 1.638, 10.189], [3.748, 2.024, 9.978], [4.82, 10.1, 5.78], [6.773, 6.34, 7.178], [8.56, 3.524, 11.5], [10.037, 7.715, 9.529], [9.26, 3.594, 5.694], [5.319, 1.043, 6.27], [2.754, 2.941, 9.074], [3.533, 8.23, 12.227], [3.099, 1.462, 11.364], [9.29, 6.03, 7.375], [9.034, 8.709, 5.666], [0.013, 8.662, 5.017], [8.076, 6.075, 6.294], [2.578, 8.879, 5.356], [1.52, 6.485, 5.267], [8.101, 0.973, 5.769], [6.217, 9.353, 11.979], [2.391, 7.276, 11.554], [9.858, 7.653, 11.131], [-0.541, 1.408, 14.266], [3.565, 8.89, 7.786], [4.25, 2.17, 5.874], [4.074, 0.302, 11.915], [7.923, 0.872, 11.787], [6.004, 4.577, 24.179], [1.935, 8.467, 15.052], [3.291, 4.814, 24.279], [2.231, 7.79, 20.373], [4.737, 8.832, 14.845], [7.504, 2.06, 18.363], [8.0, -0.335, 19.424], [3.408, 0.912, 24.318], [7.315, -0.537, 24.321], [6.981, 4.529, 18.853], [-0.348, 1.14, 19.498], [8.402, 5.155, 20.585], [3.409, 9.437, 17.261], [6.073, 6.505, 23.493], [0.509, 2.77, 22.71], [4.37, 6.527, 24.712], [9.589, 2.695, 24.298], [4.047, 7.714, 19.652], [7.324, 6.85, 20.076], [8.231, 1.44, 20.397], [4.236, 2.845, 20.696], [-0.006, 6.69, 17.611], [7.504, 0.519, 21.997], [7.756, 5.771, 16.496], [8.666, 8.285, 24.114], [1.371, 3.19, 20.916], [4.552, 9.727, 19.262], [0.838, 7.756, 11.832], [8.71, 8.293, 20.322], [7.132, 7.263, 24.886], [7.418, 5.387, 22.348], [8.282, 4.314, 23.873], [4.799, 1.161, 22.886], [7.004, 0.146, 17.618], [1.822, 1.321, 23.237], [4.002, 4.602, 22.464], [1.967, 6.034, 21.331], [1.437, 4.227, 23.716], [2.086, 9.704, 24.478], [7.591, 8.218, 22.404], [5.493, 3.083, 22.731], [7.484, 7.309, 13.977], [2.359, 8.73, 22.192], [0.546, -0.784, 17.571], [9.365, 5.974, 24.359], [3.281, 8.141, 23.948], [0.412, 3.111, 19.024], [3.0, 4.823, 17.066], [3.739, 2.862, 24.793], [4.599, 9.722, 24.439], [7.126, 2.502, 23.777], [6.728, 2.879, 20.983], [-0.747, 6.589, 21.004], [2.997, 4.406, 20.554], [9.412, 5.211, 14.122], [8.493, 1.006, 23.655], [8.054, 3.281, 15.607], [-0.686, -0.443, 24.266], [3.903, 6.598, 16.54], [8.321, 3.755, 17.488], [5.935, -0.678, 22.813], [5.504, 2.999, 19.155], [-0.723, 7.585, 15.703], [1.985, 6.555, 24.174], [0.795, -0.575, 22.745], [-0.332, 2.831, 17.162], [0.401, 6.032, 22.967], [4.906, 7.976, 22.545], [-0.588, 1.118, 22.069], [-0.851, 4.336, 22.294], [-0.057, 8.001, 23.082], [1.848, 1.534, 18.464], [2.567, -0.57, 19.833], [7.49, 1.548, 14.455], [1.133, 5.392, 16.378], [1.032, 0.054, 19.018], [4.331, 4.901, 19.049], [0.271, 9.324, 20.561], [9.708, 5.049, 18.484], [9.147, 7.857, 18.47], [1.963, 4.322, 18.709], [-0.033, -0.494, 15.331], [2.803, 3.563, 15.485], [2.745, 2.846, 12.222], [8.244, -0.053, 16.043], [4.289, 2.15, 15.539], [5.128, 2.605, 14.069], [3.486, 8.346, 15.899], [5.259, 1.032, 18.652], [8.532, 6.455, 15.007], [1.513, 7.256, 18.597], [0.396, 3.44, 15.024], [9.152, 3.28, 20.018], [5.473, -0.6, 20.87], [4.596, 3.289, 17.134], [5.981, 8.977, 17.956], [5.875, 6.626, 18.351], [5.753, 1.096, 16.094]]}, "run_times": ["melt and quench of 2 cells with the learned potential PET-MAD, 64 runs (170 atoms): 2,538 to 6,444 s each on 4 vCPUs (AMD EPYC, Intel Xeon).", "r²SCAN relaxation, 128 runs (170 atoms): 143 to 1,009 s each on 16 vCPUs (AMD EPYC, Intel Xeon).", "HSE06 single point, 4 runs (170 atoms): 505 to 1,265 s each on 16 vCPUs (AMD EPYC, Intel Xeon)."]}